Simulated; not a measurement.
{"formula": "Y2PtGa", "space_group": "P4/mmm", "property": "orbital make-up of the electronic states", "method": {"name": "r²SCAN, with Löwdin's projections of the states", "program": "our DFT code", "known_error": "In our tests on 61 crystals, our DFT code and VASP agreed within 0.05 eV on a centre and 1 point on a share nine times in ten, but another choice of orbitals often changes a share by 10 to 60% of itself, and typically moves a centre by 0.1 eV, or by 0.3 for an early metal's d and 0.7 for a metal's p."}, "notes": ["Our DFT code projects the states on free atoms' orbitals, made orthogonal by Löwdin's method, and our own script averages over energy, so counts and shares are approximate.", "A shell's centre is the mean energy of the middle 80% of its filled states, over all its element's atoms, and its marks are the means around their 10% and 90% points. Its count includes its share of the bonds, so a formally empty shell has one too.", "Energies are from the Fermi level, and states are counted down to −12 eV, or −17 for Y 4d, Ga 4s and Ga 4p. A shell may have gaps between its marks, so its centre is a mean and needn't be a level. Weight in a distant band can pull a mark far out, and the centre too.", "Densities of states are of both spins, and are converged to about 5%, except beside narrow peaks and in dips. Those at the Fermi level are averaged over about 0.1 eV, so beside a steep edge they take in its tail.", "The rest of the states lies in shells that aren't named, such as most elements' outer s, or in no orbital, as between the atoms. Most metals' empty p shells aren't projected on, so their neighbours' counts and shares take in part of that weight.", "The d shell of Y is wide enough to take in part of the neighbours' states, so its weight in the filled states and at the Fermi level can be too high.", "These states are calculated without spin–orbit coupling, which would split Pt 5d."], "values": {"filled_shells": {"Y 4d": {"electrons_per_atom": 2.0, "centre_eV": -2.65, "lower_mark_eV": -5.6, "upper_mark_eV": -0.4}, "Pt 5d": {"electrons_per_atom": 9.0, "centre_eV": -3.5, "lower_mark_eV": -4.2, "upper_mark_eV": -2.3}, "Ga 4s": {"electrons_per_atom": 1.2, "centre_eV": -6.44, "lower_mark_eV": -7.8, "upper_mark_eV": -3.2}, "Ga 4p": {"electrons_per_atom": 2.3, "centre_eV": -2.13, "lower_mark_eV": -5.1, "upper_mark_eV": -0.6}}, "states_at_the_fermi_level_per_eV_per_atom": 0.42, "mean_states_per_eV_per_atom_in_ranges_from_the_fermi_level": {"−1.5 to 0 eV": 0.48, "−0.3 to 0 eV": 0.44, "0 to 0.3 eV": 0.44, "0 to 1.5 eV": 0.75}, "shares_at_the_fermi_level_percent": {"Y 4d": 52, "Ga 4p": 21, "Pt 5d": 12, "Ga 4s": 2, "the rest": 12}, "states_at_the_fermi_level_per_eV_per_atom_of_its_element": {"Y 4d": 0.44, "Pt 5d": 0.2, "Ga 4s": 0.041, "Ga 4p": 0.36}}, "structure": {"cell": {"a": 3.545, "c": 7.001}, "sites": [["Y", "2g", 0, 0, 0.2396], ["Pt", "1c", 0.5, 0.5, 0], ["Ga", "1d", 0.5, 0.5, 0.5]], "relaxed_in": "r²SCAN", "starting_structure": "a calculated one from the Alexandria database"}, "ground_state": {"method": "r²SCAN", "program": "our DFT code", "energy_above_hull_meV_per_atom": 92, "magnetic_order": "none"}, "notes_on_the_results": {"notes": ["Within 1.5 eV of the Fermi level the density of states, per eV and atom and averaged over about 0.1 eV, is highest (1.35) at the upper end of that range. Within 1.5 eV of the Fermi level it is lowest (0.38) at −1.45 eV.", "The remaining notes are on the crystal's structure and ground state.", "Another structure of this formula, one from Alexandria in space group P2_1/m, lies 64 meV per atom below the crystal."]}, "run_times": {"this_property": ["Our DFT code, r²SCAN single point with density of states (4 atoms, 500 k-points, 3,610-point k-mesh for the density of states): 37 s on 4 vCPUs (Intel Xeon)."]}}